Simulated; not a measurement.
{"what": "Decomposition of Ni(Me-amd)2 in the gas", "formula": "NiC8H18N4", "abbreviations": {"HMe-amd": "N,N'-dimethylacetamidine, C4H10N2", "Me-amd": "N,N'-dimethylacetamidinate, C4H9N2"}, "about": "The first step by which one uncharged molecule falls into two, in the gas, which competes with atomic layer deposition. Routes of several steps, chains of radicals, reactions between molecules and those on surfaces weren't searched, and any of them can be far faster. The molecule is a precursor, a co-reactant or a possible by-product of a cycle that deposits a conductor, and may never have been made. Formulas show which atoms are joined, and no multiple bonds.", "method": {"program": "The DFT code, in Gaussian basis sets, with all electrons and scalar relativity (X2C), but for the values that are marked as in plane waves.", "search": "The learned potential OrbMol-v2 searched each species' shapes, conformers and spins. It also ranked the breaking of every bond outside a ring, and the usual eliminations, in which an atom or group moves through a ring of up to six to another that then leaves. It sought the saddles of up to six with low products. DFT followed the loss of each ligand from a metal, and what the potential found likeliest of the rest. Retro-ene steps, those that break two bonds of a ring, and most within one alkyl group weren't searched.", "structures": "The lowest few forms of each low spin, and the saddles, were relaxed in PBE0-D3(BJ), which also gave the harmonic vibrations. That used x2c-TZVPPall on C and H, and the energies' basis on other atoms.", "energies": "Single points on those structures, each with a search for lower electronic states, in x2c-TZVPPall (quadruple zeta from K on) with added diffuse functions, and with no counterpoise correction. Open shells are unrestricted, and so is a singlet where that lowers it. Each species has the spin that is lowest in ωB97M-V, which is the main method, and a saddle has the molecule's. ωB97M(2) is a double hybrid, which can fail badly for a partly filled d shell.", "CCSD(T)": "On restricted Hartree–Fock orbitals, in x2c-TZVPPall, plus MP2's change on going to x2c-QZVPPall with added diffuse functions. Hf to Hg instead have cc-pwCVTZ-PP and cc-pwCVQZ-PP, with core potentials. The valence is correlated, with any shells just under it. It isn't extrapolated to a complete basis.", "plane_waves": "Four functionals that are used on metals' surfaces are shown for comparison, and enter no rate. They are PAW single points on the same structures and spins, with 10 Å or more between periodic images, and cutoffs centred on 510 or 570 eV. RPBE has no dispersion, and optB88-vdW is close kin to rev-vdW-DF2, so their agreement shows little.", "thermal_terms": "An ideal gas of rigid rotors with unscaled harmonic vibrations, in one conformer. The entropy of modes under about 100 cm⁻¹ is damped by Grimme's formula. All the methods share these terms, and the spin–orbit shift.", "charges_and_bond_orders": "Intrinsic charges come from the DFT code's own form of intrinsic atomic orbitals, and bond orders are Wiberg–Mayer indices in similar orbitals.", "rates": "A channel with a saddle has transition-state theory's rate, with no tunnelling. One without is a rough ceiling, as no path was calculated: the equilibrium constant, times the rate at which its products would rejoin at every collision of hard spheres 5 Å across. That ceiling and kT/h cap every channel. A barrier to rejoining, a change of spin or the need to line up can make the real rate lower by powers of ten. Each is then slowed to 100 Pa of N2 by Lindemann and Hinshelwood's formula, with strong collisions and harmonic states. They're forward rates alone, and an error of 10 kJ/mol changes one 8-fold at 300 °C. The shared entropies' error can be tenfold too, and isn't in the spread."}, "check_against_measurements": "A check on 9 measured activation energies (of β-hydride elimination from alkyls of B, Al and Ga, and of the decay of SiH4, Si2H6 and GeH4) missed its marks, as only 5 gave a saddle in PBE0. With ωB97M-V added for such saddles, 9 of the same cases give one, and ωB97M-V is off by a mean of 10 kJ/mol (6.3%), and most on Si2H6, whose saddle lies under its products. Its changes between like molecules are 83% off, and too few are clear for a verdict. On 36 measured main-group bond enthalpies (nearly all to H, halogens or alkyls, and none of them to Ga or In), ωB97M-V is off by a mean of 10 kJ/mol (3.1%), and passes the marks that were set beforehand. On 30 measured transition metals' bond enthalpies (nearly all to F, Cl or methyl, and none of them to Zr or Hf), ωB97M-V is off by a mean of 18 kJ/mol (4.8%), and passes the marks that were set beforehand. Those had too few cases like this molecule's fastest channel to check it. Against 5 measured rates of silanes' and aluminium alkyls' eliminations at high pressure, the rates were off by a mean factor of 18.1 in ωB97M-V, 19.8 in PBE0-D3(BJ) and 86.0 in r²SCAN-D4. As free-energy barriers, in ωB97M-V, 8 differences between them of over 0.2 eV (0.68 on average) were 29% off, and 100% had the right sign. So ωB97M-V missed our pass mark (tenfold, with differences under 50% off and 85% right in sign). No transition metal's rate was checked, nor the slowing at low pressure.", "searched": {"starts_of_the_molecule": 74, "channels_ranked_by_the_learned_potential": 10, "saddles_sought": 4, "saddles_that_it_found": 4}, "doubts": ["Some of these results are doubtful; see the notes after them."], "channels": [{"reaction": "Ni(Me-amd)2 → NiH(Me-amd) + CH3NC(CH3)NCH2", "how": "H moves from C to Ni, in a form in which a ligand has partly or wholly let go of the metal", "products_less_the_molecule": {"enthalpy_at_298_K_kJ_per_mol": {"ωB97M-V": 261.7, "PBE0-D3(BJ)": 274.7, "r²SCAN-D4": 284.0, "ωB97M(2)": 326.9, "CCSD(T)": 304.6}, "agreement": "They agree on its sign, and span 65 kJ/mol, or 25% of ωB97M-V's.", "the_same_in_plane_waves": {"rev-vdW-DF2": 308.4, "r²SCAN+rVV10": 286.5, "optB88-vdW": 303.1, "RPBE": 245.0}, "PBE0-D3(BJ)_entropy_at_298_K_and_1_bar_J_per_mol_K": 218}, "spin": "Reaching the products' lowest spins needs a change of spin, whose crossing wasn't calculated.", "saddle": {"notes": "It's the lowest of 24 tries with the learned potential, refined in ωB97M-V. It was followed downhill to both sides in ωB97M-V. At the saddle these bonds of the molecule are already open: Ni–N (3.06 Å). So it may join an isomer of the molecule to a complex of the products. The opening's own barrier wasn't calculated, which makes the rate a ceiling for this route, and another molecule's saddle may be of another kind. PBE0-D3(BJ) gave no saddle, so for this barrier the molecule's structure and vibrations are ωB97M-V's too. In ωB97M-V's enthalpy it lies below the separate products.", "over_the_molecule": {"enthalpy_at_298_K_kJ_per_mol": {"ωB97M-V": 141.2, "PBE0-D3(BJ)": 140.0, "r²SCAN-D4": 109.5, "ωB97M(2)": 115.5, "CCSD(T)": 124.8}, "agreement": "They agree on its sign, and span 32 kJ/mol, or 22% of ωB97M-V's.", "the_same_in_plane_waves": {"rev-vdW-DF2": 100.6, "r²SCAN+rVV10": 110.3, "optB88-vdW": 100.0, "RPBE": 110.1}, "ωB97M-V_entropy_at_298_K_and_1_bar_J_per_mol_K": -26}, "in_ωB97M-V": {"imaginary_wavenumber_cm⁻¹": 254, "breaking": [{"bond": "C–H", "length_Å": 2.036, "PBE0_order": 0.17}, {"bond": "Ni–N", "length_Å": 3.061, "PBE0_order": 0.08}], "forming": [{"bond": "Ni–H", "length_Å": 1.483, "PBE0_order": 0.56}], "atoms_Å": "Ni 0.000 0.000 0.000; C -1.953 0.535 2.556; H -2.628 -0.331 2.579; H -1.189 0.371 3.315; H -2.532 1.409 2.869; N -1.324 0.732 1.276; C -2.005 1.171 0.231; C -3.433 1.626 0.285; H -4.077 0.793 0.571; H -3.768 2.010 -0.674; H -3.552 2.404 1.039; N -1.259 1.112 -0.859; C -1.759 1.314 -2.195; H -2.465 0.539 -2.510; H -2.247 2.286 -2.307; H -0.920 1.289 -2.886; C 2.441 0.499 -0.565; H 1.841 1.195 0.027; H 2.759 0.843 -1.543; H 0.729 -0.374 -1.237; N 3.013 -0.535 -0.051; C 2.389 -1.141 0.990; C 3.246 -1.940 1.924; H 3.024 -3.005 1.840; H 3.064 -1.650 2.959; H 4.291 -1.779 1.681; N 1.090 -1.106 1.072; C 0.453 -1.883 2.130; H 0.757 -2.930 2.089; H -0.623 -1.837 1.999; H 0.696 -1.494 3.122"}}, "ceiling_on_the_forward_rate_at_300_°C": {"log10_per_s_in_100_Pa_of_N2": {"ωB97M-V": -2.3, "PBE0-D3(BJ)": -3.4, "r²SCAN-D4": -4.3, "ωB97M(2)": -8.2, "CCSD(T)": -6.2}, "in_ωB97M-V": {"at_high_pressure": {"log10_per_s": -2.3, "Arrhenius_energy_kJ_per_mol": 268, "log10_of_the_prefactor_per_s": 22.1}, "log10_of_the_share_of_10_Pa_of_this_reactant_that_this_step_alone_would_split_at_equilibrium": -4.0}}}, {"reaction": "Ni(Me-amd)2 → Ni(Me-amd)(CH3) + CH3NCNCH3", "how": "C moves from C to Ni, in a form in which a ligand has partly or wholly let go of the metal", "products_less_the_molecule": {"enthalpy_at_298_K_kJ_per_mol": {"ωB97M-V": 234.7, "PBE0-D3(BJ)": 235.8, "r²SCAN-D4": 239.8, "ωB97M(2)": 296.6, "CCSD(T)": 271.8}, "agreement": "They agree on its sign, and span 62 kJ/mol, or 26% of ωB97M-V's.", "the_same_in_plane_waves": {"rev-vdW-DF2": 272.5, "r²SCAN+rVV10": 244.1, "optB88-vdW": 265.9, "RPBE": 192.4}, "PBE0-D3(BJ)_entropy_at_298_K_and_1_bar_J_per_mol_K": 235}, "spin": "Reaching the products' lowest spins needs a change of spin, whose crossing wasn't calculated.", "saddle": {"notes": "It's the lowest of 24 tries with the learned potential, refined in PBE0-D3(BJ). Only the potential's own saddle, which lies close by, was followed downhill to both sides. At the saddle these bonds of the molecule are already open: Ni–N (3.18 Å). So it may join an isomer of the molecule to a complex of the products. The opening's own barrier wasn't calculated, which makes the rate a ceiling for this route, and another molecule's saddle may be of another kind. In ωB97M-V's enthalpy it lies below the separate products.", "over_the_molecule": {"enthalpy_at_298_K_kJ_per_mol": {"ωB97M-V": 227.5, "PBE0-D3(BJ)": 222.9, "r²SCAN-D4": 190.6, "ωB97M(2)": 202.3, "CCSD(T)": 209.6}, "agreement": "They agree on its sign, and span 37 kJ/mol, or 16% of ωB97M-V's.", "the_same_in_plane_waves": {"rev-vdW-DF2": 183.8, "r²SCAN+rVV10": 190.0, "optB88-vdW": 185.2, "RPBE": 183.5}, "PBE0-D3(BJ)_entropy_at_298_K_and_1_bar_J_per_mol_K": 6}, "in_PBE0-D3(BJ)": {"imaginary_wavenumber_cm⁻¹": 411, "breaking": [{"bond": "C–C", "length_Å": 1.919, "PBE0_order": 0.53}, {"bond": "Ni–N", "length_Å": 3.183, "PBE0_order": 0.08}], "forming": [{"bond": "Ni–C", "length_Å": 2.015, "PBE0_order": 0.35}], "atoms_Å": "Ni 0.000 0.000 0.000; C -2.808 -0.668 1.141; H -3.437 -1.145 0.380; H -2.321 -1.464 1.703; H -3.464 -0.129 1.835; N -1.797 0.185 0.592; C -2.010 1.083 -0.351; C -3.348 1.504 -0.859; H -3.578 0.976 -1.789; H -3.358 2.572 -1.077; H -4.131 1.279 -0.138; N -0.847 1.512 -0.818; C -0.718 2.281 -2.018; H -0.964 1.714 -2.927; H -1.354 3.173 -2.003; H 0.312 2.626 -2.117; C 2.451 -2.018 -2.388; H 2.653 -2.918 -2.967; H 1.877 -1.331 -3.018; H 3.412 -1.543 -2.162; N 1.739 -2.382 -1.197; C 1.293 -1.574 -0.362; C 1.906 0.227 -0.611; H 1.714 1.125 -0.003; H 1.968 0.493 -1.661; H 2.870 -0.148 -0.264; N 0.554 -1.614 0.725; C 1.176 -1.710 2.028; H 1.652 -2.689 2.139; H 0.411 -1.610 2.796; H 1.937 -0.938 2.204"}}, "ceiling_on_the_forward_rate_at_300_°C": {"log10_per_s_in_100_Pa_of_N2": {"ωB97M-V": -7.0, "PBE0-D3(BJ)": -6.6, "r²SCAN-D4": -3.7, "ωB97M(2)": -4.7, "CCSD(T)": -5.4}, "in_ωB97M-V": {"at_high_pressure": {"log10_per_s": -7.0, "Arrhenius_energy_kJ_per_mol": 238, "log10_of_the_prefactor_per_s": 14.7}, "log10_of_the_share_of_10_Pa_of_this_reactant_that_this_step_alone_would_split_at_equilibrium": -2.4}}}, {"reaction": "Ni(Me-amd)2 → Ni(CH3NC(CH3)NCH2) + HMe-amd", "how": "H moves from C to N, in a form in which a ligand has partly or wholly let go of the metal", "products_less_the_molecule": {"enthalpy_at_298_K_kJ_per_mol": {"ωB97M-V": 275.6, "PBE0-D3(BJ)": 267.4, "r²SCAN-D4": 271.2, "ωB97M(2)": 292.7, "CCSD(T)": 240.5}, "agreement": "They agree on its sign, and span 52 kJ/mol, or 19% of ωB97M-V's.", "the_same_in_plane_waves": {"rev-vdW-DF2": 245.9, "r²SCAN+rVV10": 274.2, "optB88-vdW": 247.8, "RPBE": 201.3}, "PBE0-D3(BJ)_entropy_at_298_K_and_1_bar_J_per_mol_K": 179}, "saddle": {"notes": "It's the lowest of 16 tries with the learned potential, refined in PBE0-D3(BJ). Only the potential's own saddle, which lies close by, was followed downhill to both sides. At the saddle these bonds of the molecule are already open: Ni–N (2.81 Å). So it may join an isomer of the molecule to a complex of the products. The opening's own barrier wasn't calculated, which makes the rate a ceiling for this route, and another molecule's saddle may be of another kind. In ωB97M-V's enthalpy it lies below the separate products.", "over_the_molecule": {"enthalpy_at_298_K_kJ_per_mol": {"ωB97M-V": 219.7, "PBE0-D3(BJ)": 211.3, "r²SCAN-D4": 194.4, "ωB97M(2)": 191.3, "CCSD(T)": 200.3}, "agreement": "They agree on its sign, and span 28 kJ/mol, or 13% of ωB97M-V's.", "the_same_in_plane_waves": {"rev-vdW-DF2": 182.5, "r²SCAN+rVV10": 193.5, "optB88-vdW": 189.2, "RPBE": 188.5}, "PBE0-D3(BJ)_entropy_at_298_K_and_1_bar_J_per_mol_K": -15}, "in_PBE0-D3(BJ)": {"imaginary_wavenumber_cm⁻¹": 922, "breaking": [{"bond": "C–H", "length_Å": 1.375, "PBE0_order": 0.54}, {"bond": "Ni–N", "length_Å": 2.813, "PBE0_order": 0.06}], "forming": [{"bond": "N–H", "length_Å": 1.576, "PBE0_order": 0.24}], "atoms_Å": "Ni 0.000 0.000 0.000; C -2.675 -1.133 1.350; H -2.594 -2.103 0.847; H -2.378 -1.268 2.389; H -3.728 -0.833 1.336; N -1.838 -0.139 0.736; C -2.095 0.334 -0.449; C -3.254 -0.028 -1.314; H -3.261 -1.100 -1.523; H -3.218 0.522 -2.252; H -4.191 0.208 -0.804; N -1.085 1.188 -0.829; C -0.238 0.828 -1.897; H -0.655 0.215 -2.703; H 0.331 1.671 -2.283; H 0.787 -0.030 -1.577; C 2.870 -1.322 -2.791; H 2.874 -2.374 -3.108; H 2.550 -0.737 -3.655; H 3.911 -1.037 -2.584; N 1.974 -1.059 -1.702; C 2.131 -1.607 -0.524; C 3.228 -2.590 -0.227; H 2.806 -3.536 0.118; H 3.866 -2.216 0.576; H 3.848 -2.786 -1.097; N 1.283 -1.278 0.456; C 1.395 -1.901 1.748; H 1.256 -2.990 1.719; H 0.620 -1.495 2.398; H 2.357 -1.708 2.240"}}, "ceiling_on_the_forward_rate_at_300_°C": {"log10_per_s_in_100_Pa_of_N2": {"ωB97M-V": -7.4, "PBE0-D3(BJ)": -6.6, "r²SCAN-D4": -5.1, "ωB97M(2)": -6.8, "CCSD(T)": -5.6}, "in_ωB97M-V": {"at_high_pressure": {"log10_per_s": -7.4, "Arrhenius_energy_kJ_per_mol": 230, "log10_of_the_prefactor_per_s": 13.6}, "log10_of_the_share_of_10_Pa_of_this_reactant_that_this_step_alone_would_split_at_equilibrium": -5.5}}}, {"reaction": "Ni(Me-amd)2 → Ni(CH3NCNCH3)(Me-amd) + CH3", "how": "a covalent bond breaks", "products_less_the_molecule": {"enthalpy_at_298_K_kJ_per_mol": {"ωB97M-V": 344.0, "PBE0-D3(BJ)": 330.5, "r²SCAN-D4": 304.4, "ωB97M(2)": 346.4, "CCSD(T)": 344.0}, "agreement": "They agree on its sign, and span 42 kJ/mol, or 12% of ωB97M-V's.", "the_same_in_plane_waves": {"rev-vdW-DF2": 328.0, "r²SCAN+rVV10": 308.6, "optB88-vdW": 319.3, "RPBE": 269.7}, "PBE0-D3(BJ)_entropy_at_298_K_and_1_bar_J_per_mol_K": 199}, "ceiling_on_the_forward_rate_at_300_°C": {"log10_per_s_in_100_Pa_of_N2": {"ωB97M-V": -10.7, "PBE0-D3(BJ)": -9.5, "r²SCAN-D4": -7.1, "ωB97M(2)": -11.0, "CCSD(T)": -10.7}, "in_ωB97M-V": {"at_high_pressure": {"log10_per_s": -10.7, "Arrhenius_energy_kJ_per_mol": 347, "log10_of_the_prefactor_per_s": 20.8}, "log10_of_the_share_of_10_Pa_of_this_reactant_that_this_step_alone_would_split_at_equilibrium": -8.4}}}, {"reaction": "Ni(Me-amd)2 → Ni(Me-amd) + Me-amd", "how": "a ligand leaves the metal", "products_less_the_molecule": {"enthalpy_at_298_K_kJ_per_mol": {"ωB97M-V": 346.1, "PBE0-D3(BJ)": 343.9, "r²SCAN-D4": 368.8, "ωB97M(2)": 389.4, "CCSD(T)": 389.2}, "agreement": "They agree on its sign, and span 46 kJ/mol, or 13% of ωB97M-V's.", "the_same_in_plane_waves": {"rev-vdW-DF2": 378.1, "r²SCAN+rVV10": 372.3, "optB88-vdW": 373.1, "RPBE": 315.9}, "PBE0-D3(BJ)_entropy_at_298_K_and_1_bar_J_per_mol_K": 202}, "ceiling_on_the_forward_rate_at_300_°C": {"log10_per_s_in_100_Pa_of_N2": {"ωB97M-V": -10.8, "PBE0-D3(BJ)": -10.6, "r²SCAN-D4": -12.9, "ωB97M(2)": -14.8, "CCSD(T)": -14.8}, "in_ωB97M-V": {"at_high_pressure": {"log10_per_s": -10.8, "Arrhenius_energy_kJ_per_mol": 351, "log10_of_the_prefactor_per_s": 21.1}, "log10_of_the_share_of_10_Pa_of_this_reactant_that_this_step_alone_would_split_at_equilibrium": -8.3}}}], "these_channels_together": {"conditions": "10 Pa of the vapour in 100 Pa of N2. In ωB97M-V at 300 °C the fastest is Ni(Me-amd)2 → NiH(Me-amd) + CH3NC(CH3)NCH2, which has only a ceiling. It's for single molecules, with no oligomer counted.", "fastest_of_them_at_300_°C": {"ωB97M-V": "Ni(Me-amd)2 → NiH(Me-amd) + CH3NC(CH3)NCH2", "PBE0-D3(BJ)": "Ni(Me-amd)2 → NiH(Me-amd) + CH3NC(CH3)NCH2", "r²SCAN-D4": "Ni(Me-amd)2 → Ni(Me-amd)(CH3) + CH3NCNCH3", "ωB97M(2)": "Ni(Me-amd)2 → Ni(Me-amd)(CH3) + CH3NCNCH3", "CCSD(T)": "Ni(Me-amd)2 → Ni(Me-amd)(CH3) + CH3NCNCH3"}, "log10_of_the_ceiling_on_the_forward_rate_per_s": {"100 °C": {"ωB97M-V": -15.3, "PBE0-D3(BJ)": -17.0, "r²SCAN-D4": -13.4, "ωB97M(2)": -19.3, "CCSD(T)": -15.6}, "200 °C": {"ωB97M-V": -7.4, "PBE0-D3(BJ)": -8.8, "r²SCAN-D4": -7.5, "ωB97M(2)": -10.5, "CCSD(T)": -9.3}, "300 °C": {"ωB97M-V": -2.3, "PBE0-D3(BJ)": -3.4, "r²SCAN-D4": -3.5, "ωB97M(2)": -4.7, "CCSD(T)": -5.1}, "400 °C": {"ωB97M-V": 1.3, "PBE0-D3(BJ)": 0.4, "r²SCAN-D4": -0.3, "ωB97M(2)": -1.8, "CCSD(T)": -1.8}}, "spread_across_methods_in_powers_of_ten": {"100 °C": 6.0, "200 °C": 3.1, "300 °C": 2.9, "400 °C": 3.0}, "°C_at_which_the_ceiling_on_the_forward_rate_reaches_0.01_per_s": {"ωB97M-V": 305, "PBE0-D3(BJ)": 335, "r²SCAN-D4": 345, "ωB97M(2)": 390, "CCSD(T)": 390}, "°C_at_which_Ni(Me-amd)2 → NiH(Me-amd) + CH3NC(CH3)NCH2_alone_would_split_1%_of_10_Pa_of_its_reactant_at_equilibrium": {"ωB97M-V": 410, "PBE0-D3(BJ)": 440, "r²SCAN-D4": 465, "ωB97M(2)": 575, "CCSD(T)": 515}}, "species": [{"species": "Ni(Me-amd)2", "spin_in_ωB97M-V": "singlet", "spins_relaxed_in_DFT": ["singlet", "triplet"], "other_low_spins'_electronic_energies_over_it_kJ_per_mol": {"triplet": {"ωB97M-V": 23.8, "PBE0-D3(BJ)": 21.9, "r²SCAN-D4": 34.4, "ωB97M(2)": 82.0}}, "in_PBE0-D3(BJ)": {"ligands": [{"ligand": "Me-amd", "count": 2, "distances_Å": {"Ni–N": [1.902, 1.902]}, "summed_bond_order": 0.82, "intrinsic_charge_e": -0.44}], "centre's_charge_e": {"intrinsic": 0.88, "Bader": 0.95}, "dipole_moment_D": 0.01, "highest_filled_level_eV": -4.96, "orbital_gap_eV": 4.73, "zero_point_energy_kJ_per_mol": 689.1, "entropy_at_298_K_J_per_mol_K": 563, "atoms_Å": "Ni 0.000 0.000 0.000; C -2.518 0.062 1.828; H -2.929 -0.930 1.596; H -1.981 -0.022 2.774; H -3.363 0.739 1.994; N -1.630 0.543 0.817; C -2.011 1.101 -0.319; C -3.404 1.513 -0.663; H -3.928 0.688 -1.153; H -3.403 2.360 -1.347; H -3.965 1.782 0.231; N -0.963 1.198 -1.120; C -1.031 1.525 -2.510; H -1.318 0.668 -3.135; H -1.741 2.334 -2.712; H -0.052 1.863 -2.853; C 2.522 -0.058 -1.823; H 3.362 -0.739 -1.996; H 1.986 0.039 -2.769; H 2.940 0.929 -1.582; N 1.630 -0.543 -0.817; C 2.011 -1.099 0.320; C 3.407 -1.504 0.659; H 3.415 -2.316 1.384; H 3.948 -0.660 1.095; H 3.948 -1.822 -0.231; N 0.964 -1.197 1.121; C 1.027 -1.527 2.510; H 1.745 -2.328 2.714; H 0.050 -1.877 2.846; H 1.300 -0.669 3.139"}}, {"species": "Ni(Me-amd)", "spin_in_ωB97M-V": "doublet", "spins_relaxed_in_DFT": ["doublet", "quartet"], "in_PBE0-D3(BJ)": {"ligands": [{"ligand": "Me-amd", "count": 1, "distances_Å": {"Ni–N": [1.956, 1.958]}, "summed_bond_order": 0.8, "intrinsic_charge_e": -0.54}], "centre's_charge_e": {"intrinsic": 0.54, "Bader": 0.56}, "atoms_Å": "Ni 0.000 0.000 0.000; C -2.513 -2.074 0.106; H -2.183 -2.431 1.081; H -2.532 -2.945 -0.563; H -3.547 -1.726 0.227; N -1.622 -1.043 -0.339; C -1.777 -0.386 -1.476; C -2.900 -0.613 -2.439; H -3.444 0.320 -2.607; H -3.597 -1.367 -2.084; H -2.504 -0.929 -3.407; N -0.828 0.511 -1.697; C -0.817 1.343 -2.861; H 0.076 1.968 -2.848; H -0.795 0.770 -3.798; H -1.681 2.020 -2.914"}}, {"species": "Me-amd", "spin_in_ωB97M-V": "doublet", "in_PBE0-D3(BJ)": {"bond_lengths_Å": {"C–H": [1.09, 1.1], "C–N": [1.32, 1.33, 1.43], "C–C": [1.5]}, "atoms_Å": "C 0.000 0.000 0.000; H -0.305 0.853 -0.605; H 0.643 0.364 0.812; H -0.892 -0.425 0.479; N 0.674 -0.959 -0.820; C 1.104 -2.068 -0.248; C 0.920 -2.362 1.213; H -0.140 -2.379 1.479; H 1.360 -3.327 1.449; H 1.391 -1.594 1.831; N 1.739 -3.004 -0.951; C 1.951 -2.793 -2.351; H 1.500 -3.632 -2.890; H 1.565 -1.849 -2.737; H 3.027 -2.865 -2.543"}}, {"species": "Ni(CH3NCNCH3)(Me-amd)", "spin_in_ωB97M-V": "doublet", "spins_relaxed_in_DFT": ["doublet", "quartet"], "in_PBE0-D3(BJ)": {"ligands": [{"ligand": "Me-amd", "count": 1, "distances_Å": {"Ni–N": [1.963, 2.079]}, "summed_bond_order": 0.66, "intrinsic_charge_e": -0.59}, {"ligand": "CH3NCNCH3", "count": 1, "distances_Å": {"Ni–C": [1.975], "Ni–N": [1.894]}, "summed_bond_order": 0.77, "intrinsic_charge_e": -0.21}], "centre's_charge_e": {"intrinsic": 0.8, "Bader": 0.8}, "atoms_Å": "Ni 0.000 0.000 0.000; C -1.479 2.192 1.861; H -2.266 1.839 2.542; H -0.987 3.046 2.346; H -1.977 2.574 0.970; N -0.560 1.159 1.483; C 0.254 0.576 2.358; C 0.347 1.014 3.784; H 1.038 0.399 4.356; H -0.637 0.972 4.255; H 0.680 2.053 3.835; N 0.939 -0.404 1.811; C 1.950 -1.154 2.494; H 2.207 -2.030 1.897; H 1.626 -1.524 3.475; H 2.879 -0.588 2.645; C -1.551 -3.051 0.710; H -1.168 -4.050 0.924; H -1.177 -2.354 1.464; H -2.640 -3.098 0.769; N -1.163 -2.673 -0.627; C -0.514 -1.673 -0.916; N 0.134 -0.878 -1.673; C 1.308 -1.275 -2.433; H 0.999 -1.901 -3.273; H 1.797 -0.385 -2.823; H 2.022 -1.833 -1.822"}}, {"species": "CH3", "spin_in_ωB97M-V": "doublet", "in_PBE0-D3(BJ)": {"bond_lengths_Å": {"C–H": [1.08]}, "atoms_Å": "C 0.000 0.000 0.000; H 0.208 0.568 0.894; H -0.318 -1.029 0.076; H 0.110 0.460 -0.970"}}, {"species": "Ni(Me-amd)(CH3)", "spin_in_ωB97M-V": "triplet", "spins_relaxed_in_DFT": ["singlet", "triplet"], "other_low_spins'_electronic_energies_over_it_kJ_per_mol": {"broken-symmetry singlet": {"ωB97M-V": 28.5, "PBE0-D3(BJ)": 28.8, "r²SCAN-D4": 22.8, "ωB97M(2)": -2.1}}, "in_PBE0-D3(BJ)": {"ligands": [{"ligand": "CH3", "count": 1, "distances_Å": {"Ni–C": [1.94]}, "summed_bond_order": 0.7, "intrinsic_charge_e": -0.53}, {"ligand": "Me-amd", "count": 1, "distances_Å": {"Ni–N": [1.94, 2.025]}, "summed_bond_order": 0.73, "intrinsic_charge_e": -0.55}], "centre's_charge_e": {"intrinsic": 1.08, "Bader": 0.97}, "atoms_Å": "Ni 0.000 0.000 0.000; C 1.845 -0.066 0.595; H 2.206 -1.096 0.652; H 2.517 0.492 -0.064; H 1.927 0.367 1.599; C -1.894 -0.265 -2.593; H -1.797 -1.197 -3.166; H -1.298 0.491 -3.102; H -2.943 0.052 -2.658; N -1.442 -0.391 -1.238; C -2.009 -1.241 -0.374; C -3.171 -2.105 -0.736; H -2.891 -2.790 -1.539; H -3.523 -2.686 0.113; H -3.993 -1.492 -1.111; N -1.409 -1.221 0.789; C -1.717 -2.106 1.874; H -1.021 -1.917 2.690; H -1.621 -3.165 1.603; H -2.728 -1.950 2.269"}}, {"species": "CH3NCNCH3", "spin_in_ωB97M-V": "singlet", "in_PBE0-D3(BJ)": {"bond_lengths_Å": {"C–H": [1.09], "C–N": [1.21, 1.44]}, "atoms_Å": "C 0.000 0.000 0.000; H 0.836 -0.101 0.694; H -0.119 1.063 -0.217; H -0.908 -0.365 0.488; N 0.309 -0.707 -1.219; C -0.330 -1.608 -1.723; N -0.828 -2.584 -2.246; C -1.833 -2.596 -3.281; H -2.715 -3.130 -2.923; H -1.450 -3.139 -4.146; H -2.132 -1.594 -3.599"}}, {"species": "NiH(Me-amd)", "spin_in_ωB97M-V": "triplet", "spins_relaxed_in_DFT": ["singlet", "triplet"], "other_low_spins'_electronic_energies_over_it_kJ_per_mol": {"broken-symmetry singlet": {"ωB97M-V": 26.9, "PBE0-D3(BJ)": 28.9, "r²SCAN-D4": 25.0, "ωB97M(2)": -1.6}}, "in_PBE0-D3(BJ)": {"ligands": [{"ligand": "Me-amd", "count": 1, "distances_Å": {"Ni–N": [1.949, 2.005]}, "summed_bond_order": 0.72, "intrinsic_charge_e": -0.54}, {"ligand": "H", "count": 1, "distances_Å": {"Ni–H": [1.539]}, "summed_bond_order": 0.69, "intrinsic_charge_e": -0.46}], "centre's_charge_e": {"intrinsic": 1.01, "Bader": 0.92}, "atoms_Å": "Ni 0.000 0.000 0.000; C -1.376 -1.257 -2.653; H -2.082 -2.091 -2.553; H -1.723 -0.629 -3.483; H -0.416 -1.680 -2.946; N -1.216 -0.522 -1.431; C -2.217 0.170 -0.881; C -3.552 0.327 -1.530; H -3.978 -0.652 -1.757; H -4.245 0.877 -0.899; H -3.445 0.858 -2.479; N -1.865 0.686 0.273; C -2.658 1.613 1.025; H -2.116 1.882 1.931; H -2.860 2.542 0.477; H -3.620 1.188 1.334; H 1.172 0.619 0.783"}}, {"species": "CH3NC(CH3)NCH2", "spin_in_ωB97M-V": "singlet", "in_PBE0-D3(BJ)": {"bond_lengths_Å": {"C–H": [1.09, 1.1], "C–N": [1.26, 1.41, 1.45], "C–C": [1.49]}, "atoms_Å": "C 0.000 0.000 0.000; H 0.338 0.836 0.622; H -0.428 0.242 -0.972; N 0.085 -1.205 0.350; C 0.632 -1.557 1.596; C -0.352 -1.574 2.720; H 0.131 -1.961 3.614; H -0.730 -0.567 2.913; H -1.211 -2.197 2.462; N 1.830 -1.924 1.765; C 2.731 -1.918 0.635; H 2.240 -2.145 -0.317; H 3.212 -0.939 0.535; H 3.522 -2.647 0.812"}}, {"species": "Ni(CH3NC(CH3)NCH2)", "spin_in_ωB97M-V": "broken-symmetry singlet", "spins_relaxed_in_DFT": ["singlet", "triplet", "quintet"], "other_low_spins'_electronic_energies_over_it_kJ_per_mol": {"triplet": {"ωB97M-V": 14.4, "PBE0-D3(BJ)": 5.4, "r²SCAN-D4": 4.4, "ωB97M(2)": 29.5}}, "in_PBE0-D3(BJ)": {"ligands": [{"ligand": "CH3NC(CH3)NCH2", "count": 1, "distances_Å": {"Ni–C": [1.968], "Ni–N": [1.875]}, "summed_bond_order": 1.08, "intrinsic_charge_e": -0.51}], "centre's_charge_e": {"intrinsic": 0.51, "Bader": 0.47}, "atoms_Å": "Ni 0.000 0.000 0.000; C 1.921 -0.423 -0.055; H 2.023 0.446 -0.732; H 2.518 -0.326 0.850; N 1.948 -1.654 -0.648; C 0.972 -1.899 -1.504; C 1.145 -3.008 -2.489; H 1.197 -2.611 -3.507; H 0.308 -3.708 -2.457; H 2.070 -3.536 -2.274; N -0.156 -1.196 -1.435; C -1.198 -1.380 -2.412; H -1.677 -2.362 -2.319; H -0.840 -1.280 -3.442; H -1.973 -0.628 -2.254"}}, {"species": "HMe-amd", "spin_in_ωB97M-V": "singlet", "in_PBE0-D3(BJ)": {"bond_lengths_Å": {"C–H": [1.09, 1.1], "C–N": [1.27, 1.37, 1.44], "C–C": [1.5], "N–H": [1.0]}, "atoms_Å": "C 0.000 0.000 0.000; H 0.200 0.490 -0.953; H -0.749 0.607 0.527; H -0.468 -0.968 -0.223; N 1.232 -0.131 0.734; C 1.192 -0.668 1.888; C -0.049 -1.161 2.576; H 0.160 -1.574 3.563; H -0.527 -1.937 1.976; H -0.771 -0.349 2.683; N 2.356 -0.861 2.578; H 2.276 -1.028 3.563; C 3.595 -0.322 2.087; H 3.803 -0.719 1.093; H 3.566 0.769 2.000; H 4.399 -0.611 2.762"}}], "relaxed_again_in_plane_waves": {"method": "From the same search, relaxed in rev-vdW-DF2 with the spin held, and with vibrations by finite differences. Its entropy is harmonic, at 1 bar, with softer modes raised to 50 cm⁻¹.", "species": [{"species": "Ni(Me-amd)2", "in_rev-vdW-DF2": {"spin": "singlet", "entropy_at_298_K_J_per_mol_K": 586, "wavenumbers_cm⁻¹_(imaginary_as_negative)": "44 48 65 67 79 81 87 88 107 115 135 143 168 217 230 244 246 264 318 328 357 392 492 532 539 561 564 570 580 778 782 920 922 1002 1002 1053 1054 1070 1076 1091 1096 1114 1116 1137 1140 1188 1194 1342 1342 1373 1384 1391 1398 1417 1418 1420 1421 1426 1429 1437 1438 1450 1450 1451 1454 1506 1507 1517 1526 2869 2869 2872 2873 2937 2938 2938 2938 2944 2945 2992 2993 2997 2998 3009 3009 3040 3040"}}]}, "notes_on_the_results": {"doubts": ["The fastest channel, Ni(Me-amd)2 → NiH(Me-amd) + CH3NC(CH3)NCH2, needs a change of spin, so its real rate may be lower by many powers of ten.", "ωB97M-V's energy of Ni(Me-amd)2 → NiH(Me-amd) + CH3NC(CH3)NCH2 is 43 kJ/mol below CCSD(T)'s 326 (both electronic), so the main value is unsure.", "The energy of Ni(Me-amd)2 → NiH(Me-amd) + CH3NC(CH3)NCH2 by ωB97M(2) lies 43 kJ/mol outside the other functionals' 283 to 305 (all electronic). Either side may be wrong.", "ωB97M-V's energy of Ni(Me-amd)2 → Ni(Me-amd)(CH3) + CH3NCNCH3 is 37 kJ/mol below CCSD(T)'s 286 (both electronic), so the main value is unsure.", "The energy of Ni(Me-amd)2 → Ni(Me-amd)(CH3) + CH3NCNCH3 by ωB97M(2) lies 57 kJ/mol outside the other functionals' 249 to 254 (all electronic). Either side may be wrong.", "ωB97M-V's energy of Ni(Me-amd)2 → Ni(CH3NC(CH3)NCH2) + HMe-amd is 35 kJ/mol above CCSD(T)'s 249 (both electronic), so the main value is unsure.", "The DFT code warned of the saddle of Ni(Me-amd)2 → Ni(CH3NC(CH3)NCH2) + HMe-amd in CCSD(T) (large singles), so that method's value is less sure.", "ωB97M-V's energy of Ni(Me-amd)2 → Ni(Me-amd) + Me-amd is 43 kJ/mol below CCSD(T)'s 402 (both electronic), so the main value is unsure.", "The DFT code warned of Ni(Me-amd) in CCSD(T) (large singles), so that method's value is less sure.", "The DFT code warned of Me-amd in CCSD(T) (reference not lowest), so that method's value is less sure.", "The DFT code warned of Ni(Me-amd)(CH3) in CCSD(T) (large singles), so that method's value is less sure.", "The methods disagree on the spin of Ni(Me-amd)(CH3): the broken-symmetry singlet is lower in ωB97M(2). Every value is for the triplet.", "CCSD(T) is unsure for NiH(Me-amd), whose T1 diagnostic is 0.072.", "The methods disagree on the spin of NiH(Me-amd): the broken-symmetry singlet is lower in ωB97M(2). Every value is for the triplet.", "In ωB97M-V, Ni(CH3NC(CH3)NCH2) is a mixture of spins (⟨S²⟩ is 0.74, against 0.00 for a pure singlet), and its energy isn't corrected for that.", "CCSD(T) is unsure for Ni(CH3NC(CH3)NCH2), whose T1 diagnostic is 0.097.", "In ωB97M-V the triplet of Ni(CH3NC(CH3)NCH2) is only 14 kJ/mol higher, which is too little to be sure of its spin."]}, "run_times": ["search over shapes, conformers and spins, with the learned potential OrbMol-v2, 2 runs (27 to 31 atoms): 259 to 474 s each on 16 vCPUs (AMD EPYC).", "rev-vdW-DF2 relaxations and vibrations in plane waves, in the DFT code (31 atoms): 2,497 s on 16 vCPUs (AMD EPYC).", "single points in four functionals in plane waves, in the DFT code, 7 runs (27 to 31 atoms): 126 to 332 s each on 16 vCPUs (AMD EPYC).", "PBE0-D3(BJ) relaxations and vibrations, in the DFT code, 2 runs (27 to 31 atoms): 1,378 to 1,580 s each on 16 vCPUs (AMD EPYC).", "single points in four functionals, with PBE0's charges and bond orders, in the DFT code, 7 runs (27 to 31 atoms): 280 to 760 s each on 16 vCPUs (AMD EPYC).", "survey of the ways to fall apart, with the learned potential OrbMol-v2 (31 atoms): 154 s on 16 vCPUs (AMD EPYC).", "CCSD(T) in a triple-zeta basis, and MP2 in a quadruple-zeta one, in the DFT code, 7 runs (20 to 31 atoms): 78 to 218 s each on one H200.", "search over shapes, conformers and spins, with the learned potential OrbMol-v2, 9 runs (4 to 20 atoms): 16 to 167 s each on 4 vCPUs (AMD EPYC, Intel Xeon).", "PBE0-D3(BJ) relaxations and vibrations, in the DFT code, 4 runs (15 to 20 atoms): 324 to 676 s each on 8 vCPUs (AMD EPYC).", "single points in four functionals, with PBE0's charges and bond orders, in the DFT code, 7 runs (15 to 20 atoms): 246 to 415 s each on 8 vCPUs (AMD EPYC).", "CCSD(T) in a triple-zeta basis, and MP2 in a quadruple-zeta one, in the DFT code, in which at least one calculation stopped for want of memory, 2 runs (16 to 17 atoms): 379 to 433 s each on 16 vCPUs (AMD EPYC).", "CCSD(T) in a triple-zeta basis, and MP2 in a quadruple-zeta one, in the DFT code, 2 runs (16 to 17 atoms): 1,263 to 1,347 s each on 32 vCPUs (AMD EPYC).", "single points in four functionals in plane waves, in the DFT code, 11 runs (4 to 20 atoms): 67 to 503 s each on 8 vCPUs (AMD EPYC, Intel Xeon).", "PBE0-D3(BJ) relaxations and vibrations, in the DFT code, 5 runs (4 to 16 atoms): 8 to 83 s each on 4 vCPUs (AMD EPYC).", "single points in four functionals, with PBE0's charges and bond orders, in the DFT code, 5 runs (4 to 16 atoms): 8 to 64 s each on 4 vCPUs (AMD EPYC).", "CCSD(T) in a triple-zeta basis, and MP2 in a quadruple-zeta one, in the DFT code, 5 runs (14 to 16 atoms): 31 to 673 s each on 16 vCPUs (AMD EPYC, Intel Xeon).", "CCSD(T) in a triple-zeta basis, and MP2 in a quadruple-zeta one, in the DFT code (4 atoms): 4 s on 4 vCPUs (AMD EPYC).", "search for a saddle point, with the learned potential OrbMol-v2, 4 runs (31 atoms): 386 to 724 s each on 16 vCPUs (AMD EPYC, Intel Xeon).", "CCSD(T) in a triple-zeta basis, and MP2 in a quadruple-zeta one, in the DFT code (11 atoms): 32 s on 8 vCPUs (AMD EPYC).", "PBE0-D3(BJ) saddle search and vibrations, in the DFT code, 3 runs (31 atoms): 282 to 1,998 s each on 16 vCPUs (AMD EPYC).", "ωB97M-V saddle search, relaxations and vibrations, in the DFT code (31 atoms): 1,195 s on 32 vCPUs (AMD EPYC)."]}